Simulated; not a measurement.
{"formula": "Cs2AgGaF6", "space_group": "Fm-3m", "property": "orbital make-up of the electronic states", "method": {"name": "r²SCAN, with Löwdin's projections of the states", "program": "our DFT code", "known_error": "In our tests on 61 crystals, our DFT code and VASP agreed within 0.05 eV on a centre and 1 point on a share nine times in ten, but another choice of orbitals often changes a share by 10 to 60% of itself, and typically moves a centre by 0.1 eV, or by 0.3 for an early metal's d and 0.7 for a metal's p."}, "notes": ["Our DFT code projects the states on free atoms' orbitals, made orthogonal by Löwdin's method, and our own script averages over energy, so counts and shares are approximate.", "A shell's centre is the mean energy of the middle 80% of its filled states, over all its element's atoms, and its marks are the means around their 10% and 90% points. Its count includes its share of the bonds, so a formally empty shell has one too.", "What a shell has below the lowest energy that is counted, as in the 2s bands of N, O and F, is left out, so its count can be short.", "Energies are from the valence-band top, and states are counted down to −12 eV, or −17 for Cs 5p and Ga 4s. A shell may have gaps between its marks, so its centre is a mean and needn't be a level. Weight in a distant band can pull a mark far out, and the centre too.", "The shares of the highest filled and the lowest empty state are means over any states that are degenerate with them. Those within 0.3 eV can differ, since a flatter band nearby can outweigh that state.", "The empty d shell of Cs isn't projected on, so the other atoms' shares take in part of that weight.", "These states are calculated without spin–orbit coupling, which would split Cs 5p.", "The remaining notes are on the crystal's structure and ground state.", "r²SCAN puts Cu's and Ag's filled d levels too high, so such a compound's gap is typically 1 to 2 eV too narrow, and can close."], "caution": "Some of these results are doubtful; see the notes after them.", "values": {"filled_shells": {"Cs 5p": {"electrons_per_atom": 5.9, "centre_eV": -5.98, "lower_mark_eV": -6.3, "upper_mark_eV": -4.1}, "Ag 4d": {"electrons_per_atom": 10.0, "centre_eV": -0.74, "lower_mark_eV": -2.3, "upper_mark_eV": -0.1}, "Ga 4s": {"electrons_per_atom": 0.4, "centre_eV": -6.46, "lower_mark_eV": -6.5, "upper_mark_eV": -5.7}, "Ga 4p": {"electrons_per_atom": 0.6, "centre_eV": -4.8, "lower_mark_eV": -6.2, "upper_mark_eV": -3.3}, "F 2p": {"electrons_per_atom": 5.7, "centre_eV": -3.0, "lower_mark_eV": -5.2, "upper_mark_eV": -2.1}}, "shares_within_0.3_eV_of_the_valence_band_top_percent": {"Ag 4d": 80, "F 2p": 18, "the rest": 1}, "shares_within_0.3_eV_of_the_conduction_band_bottom_percent": {"Ga 4s": 9, "F 2p": 2, "the rest": 88}, "shares_of_the_highest_filled_state_percent": {"Ag 4d": 75, "F 2p": 24, "the rest": 1}, "shares_of_the_lowest_empty_state_percent": {"Ga 4s": 10, "the rest": 90}}, "structure": {"cell": {"a": 8.794}, "sites": [["Cs", "8c", 0.25, 0.25, 0.25], ["Ag", "4a", 0, 0, 0], ["Ga", "4b", 0.5, 0.5, 0.5], ["F", "24e", 0.2828, 0, 0]], "relaxed_in": "r²SCAN", "starting_structure": "a calculated one from the Materials Project"}, "ground_state": {"method": "r²SCAN", "program": "our DFT code", "energy_above_hull_meV_per_atom": 0, "magnetic_order": "none"}, "notes_on_the_results": {"notes": ["The highest energy at which Cs 5p holds most of the states is −5.57 eV, and the next band begins 0.70 eV above that.", "The rest of the states lies in shells that aren't named, such as most elements' outer s, or in no orbital, as between the atoms. At the conduction-band bottom it is so large that the named shells are a poor description. Most metals' empty p shells aren't projected on, so their neighbours' counts and shares take in part of that weight."]}, "run_times": {"this_property": ["Our DFT code, r²SCAN single point with density of states (10 atoms, 5×5×5 k-mesh, 11×11×11 k-mesh for the density of states): 8 s on 16 vCPUs (Intel Xeon)."]}}